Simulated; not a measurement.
{"formula": "K4GaCl5", "space_group": "I4/m", "property": "effective masses", "method": {"name": "r²SCAN+rVV10 without spin–orbit coupling or phonons, as the bare bands' conductivity masses, averaged over each edge's carriers at 300 K", "program": "The DFT code and BoltzTraP2 26.3.1", "known_error": "In our tests against HSE06 with spin–orbit coupling, r²SCAN's mean masses were 8% off for the electrons of 12 semiconductors and 13% off for the holes of nine, which were mostly too light."}, "notes": ["A carrier's mass is the harmonic mean over directions.", "The distance to the next band is the least at one k-point, among the states within 0.1 eV of the edge.", "Values are capped at 50 mₑ. A heavier mass is only rough, and the interpolation's noise can make it far too light.", "Coordinates of k are in the reciprocal axes of the conventional cell.", "The remaining notes are on the crystal's structure and ground state.", "The gap of a halide in r²SCAN+rVV10 is typically 25 to 35% too narrow, by our tests."], "structure": {"cell": {"a": 9.78, "c": 6.188}, "sites": [["K", "8h", 0.2015, 0.4003, 0], ["Ga", "2a", 0, 0, 0], ["Cl", "2b", 0, 0, 0.5], ["Cl", "8h", 0.0974, 0.7043, 0]], "relaxed_in": "r²SCAN+rVV10", "starting_structure": "a calculated one, made by putting other elements into a structure from the Materials Project or the Crystallography Open Database and relaxing it with the learned potential PET-OMat"}, "values": {"electron_mass_mₑ": 0.68, "electron_masses_by_direction_mₑ": {"in the ab plane": "over 50", "along c": 0.23}, "electron_density_of_states_mass_mₑ": 6.2, "effective_density_of_conduction_states_at_300_K_per_cm3": 3.9e+20, "conduction_bottom_at": "zone-boundary point k = (0.5, 0, 0.5)", "distance_to_the_next_conduction_band_eV": 0.53, "hole_mass_mₑ": 1.2, "hole_masses_by_direction_mₑ": {"in the ab plane": 24, "along c": 0.4}, "hole_density_of_states_mass_mₑ": 4.9, "effective_density_of_valence_states_at_300_K_per_cm3": 2.8e+20, "valence_top_at": "zone-boundary point k = (0.5, 0.5, 0.5)", "distance_to_the_next_valence_band_eV": 1.71}, "ground_state": {"method": "r²SCAN+rVV10", "program": "dft", "energy_above_hull_meV_per_atom": 70, "magnetic_order": "none"}, "notes_on_the_results": {"notes": ["Electrons, whose edge lies at the zone-boundary point k = (0.5, 0, 0.5): 290 mₑ in the ab plane and 0.23 along c, with a harmonic mean of 0.68. Their density-of-states mass, with all bands and valleys, is 6.22 mₑ. At the edge's own wavevector, the next band lies 0.68 eV higher. Among the states within 0.1 eV of the edge, that vertical distance falls to about 0.53 eV."]}, "run_times": {"this_property": ["r²SCAN+rVV10 single point with band energies (10 atoms, 32 k-points, bands at 31 k-points): 15 s on 4 vCPUs (Intel Xeon).", "r²SCAN+rVV10 single point with band energies, 5 runs (10 atoms, 32 k-points): from 12 s (bands at 105 k-points) to 22 s (bands at 320 k-points) on 16 vCPUs (Intel Xeon), summing to 81 s.", "BoltzTraP2, band interpolation and Boltzmann transport (10 atoms, 2 bands, 639 irreducible k-points): 12 s on 4 vCPUs (Intel Xeon).", "Together these used 23 vCPU-minutes."]}}